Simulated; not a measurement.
{"formula": "MgPd5P", "space_group": "P4/mmm", "property": "barrier to an atom's migration", "of": {"atom": "Mg", "mechanism": "interstitial", "path": "the easiest that leads in all three directions"}, "method": {"name": "r²SCAN in a supercell, on paths from nudged elastic bands in the learned potential PET-MAD", "program": "The DFT code, with UPET 0.3.1 and ASE 3.30 for the paths", "known_error": ""}, "notes": ["The barrier is the least energy, above the lowest form of one isolated interstitial, at which the hops that were found join into one network in three directions. The energy to make the interstitial, its binding to other defects, and zero-point motion are left out.", "The supercell has 56 atoms and repeats every 10.4 Å, with the crystal's lattice held. The interstitial is neutral, since the crystal is a metal.", "The potential's own figures, the hops' lengths and the size corrections come from structures that the learned potential PET-MAD relaxed and DFT didn't. The potential was trained on r²SCAN.", "Each energy has its own size correction, for the strain between the defect and its periodic copies, which the potential finds in a cell of 224 atoms.", "The search follows a limited number of forms and hops, and can miss a lower path.", "Fixed settings of the search for hops, unless a run says otherwise: BFGS relaxes the defect's forms to 0.015 eV/Å or for 150 steps, whichever comes first. Each hop is first relaxed halfway along, in up to 5 of the roomiest ways past the atoms in between. Only hops that may bear on a barrier, and a few more, get a band, by one of those ways. Another way gets one only if its middle lies below that band's top, so a lower way can be missed. A band starts with 5 to 9 images between its ends, and has springs of 1 eV/Å² and the improved tangent. FIRE moves it to 0.3 eV/Å or for 25 steps, and then, with its top image climbing and looser limits for the others, to 0.04 eV/Å or for 80 steps. A band that passes a resting place is split there. A top image that hasn't settled is then moved on its own, by BFGS. A hop is given up if its ends relax to other places, if over 0.12 eV/Å is left on its top image, or if an atom jumps over 2.2 Å between images. In a larger cell BFGS relaxes each form and saddle to 0.01 eV/Å or for 110 steps, with a saddle kept from moving along its unstable mode, or along its band if none is found. It counts as lost there if its fastest atom's distance to one of its 4 nearest neighbours changes by over 0.3 Å. Any band still running 120 minutes into the search is stopped, and so is any relaxation at 180 minutes.", "Fixed settings of the denser bands in PET-MAD: up to 12 hops that still have no saddle, and may decide the easiest path or the barrier that was asked for, get such bands from two starts, and keep the lower. Those have 7 to 35 images between their ends, whatever number the run has set, and springs of 5 eV/Å². FIRE moves them whole for up to 250 steps, and only then do their top images climb, by BFGS. They are given up 220 minutes into the search, and in this potential the search's other two limits on time are 180 minutes longer than usual.", "Fixed settings of DFT's correction of a hop: it takes up to 10 quasi-Newton steps, which start from the potential's force constants and move no atom over 0.2 Å. They end once the next is predicted to change the energy by under 0.02 eV, or 0.06 after the last that is allowed, and that change is added. A saddle whose first forces reach 0.15 eV/Å (rms) is also tested by a step off it, if any step is left."], "caution": "Some of these results are doubtful; see the notes after them.", "values": {"barrier_in_all_three_directions_eV": 2.81, "hops_calculated_in_DFT": [{"between": "form B and form C", "atoms_move_by_Å": [1.91, 1.18], "saddle_above_the_lowest_form_eV": 2.81}], "energy_above_the_lowest_form_eV": {"form A": 0.0, "form C": 2.71}, "neighbours_of_the_atom_that_moves_farthest": {"at_the_limiting_saddle": "6 Pd at 2.34 to 2.66 Å and 2 Mg at 2.38 to 2.78 Å", "nearest_other_atom_there": "Pd at 3.36 Å", "nearest_Pd_there_had_they_not_moved": "1.72 to 2.86 Å"}, "size_correction_in_the_barrier_eV": -0.16, "by_the_learned_potential_alone": {"barrier_in_all_three_directions_eV": 3.11, "energies_along_the_limiting_hop_without_size_correction_eV": [1.72, 1.76, 1.88, 2.33, 3.03, 3.27, 3.26], "limiting_hop_bows_by_Å": 0.0}}, "structure": {"cell": {"a": 3.907, "c": 6.91}, "sites": [["Mg", "1a", 0, 0, 0], ["Pd", "1c", 0.5, 0.5, 0], ["Pd", "4i", 0, 0.5, 0.2962], ["P", "1d", 0.5, 0.5, 0.5]], "relaxed_in": "r²SCAN", "starting_structure": "a calculated one from the Materials Project"}, "ground_state": {"method": "r²SCAN", "program": "dft", "energy_above_hull_meV_per_atom": 0, "magnetic_order": "none"}, "notes_on_the_results": {"notes": ["As the potential relaxes it, without DFT, the interstitial can rest in several forms. Form A is at (0.00, 0.00, 0.50), with 8 Pd at 2.51 Å and 4 P at 2.81 Å. Form B, which is 1.66 eV higher, is at (0.00, 0.45, 0.26), with 5 Pd at 2.40 to 2.64 Å, 2 P at 2.71 Å and 2 Mg at 2.73 to 2.94 Å (1 atom of Pd has moved 2.1 Å). Form C, which is 3.09 eV higher, is a pair of Mg atoms 2.36 Å apart, in place of one on a site of Mg.", "For the interstitial, DFT's energy is that of a structure which the potential relaxed and DFT didn't, since DFT's forces on it were already small. The path also needs 1 other kind of hop, with a lower saddle, which this calculation left to the potential. As the potential relaxes it, form B has equivalent places 0.4 Å apart, which the search counts as one. No saddle was sought for the step between them, so if the path needs that step, the barrier may be higher.", "On the potential's interstitial and saddle, r²SCAN found forces of 0.05 eV/Å (rms). Relaxing the saddle in r²SCAN moved atoms by up to 0.18 Å. That took 1 step for the saddle.", "Of 8 candidate hops, the potential has a finished band for 3. The search dropped 3 of the 8 beforehand, for lying over about 5 eV halfway or for sliding to another resting place. With no correction for the cell's size, it has the limiting hop's top at 3.27 eV. The lowest hop that this calculation left to the potential is one from form A to form B, of 2.40 Å along ⟨201⟩, with its top at 2.00 eV. Those with no finished band include one from form C to form C, in which 3 atoms move, by 1.55, 1.18 and 1.18 Å, whose roughly relaxed middle lies at 3.77 eV.", "The easiest path, which crosses the crystal in the ab plane, takes 2.07 eV, by a calculation that rests partly on structures which only the potential relaxed.", "The potential's own barrier is rough, as any over 3 eV is, since a potential learns few cells that are so squeezed.", "In the supercell the potential has 2.00 eV for the saddle that limits its own easiest path, and on the same structures, with no atom moved, a second potential, PET-OMat, has 2.14 eV."]}, "run_times": {"this_property": ["The learned potential PET-MAD, relaxations and nudged elastic bands for an interstitial's hops, then single points of the smaller cell in PET-OMat (57 atoms, at least 3 paths, minima and saddles relaxed again with 225 atoms): 27 min on 16 vCPUs (AMD EPYC).", "The learned potential PET-MAD, finite-difference Hessian to precondition DFT's steps, 3 runs (57 atoms): 42 to 48 s each on 4 vCPUs (AMD EPYC), summing to 2.2 min.", "r²SCAN single point (57 atoms, 75 k-points): 41 s on 16 vCPUs (AMD EPYC).", "r²SCAN single point, 4 runs (57 atoms, 75 k-points): 72 s to 2.1 min each on 16 vCPUs (AMD EPYC), summing to 6.5 min.", "Together these used 9.4 vCPU-hours."]}}